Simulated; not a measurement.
{"what": "Modifying a surface, as before an etch: added N, on bare Al(111)", "coverage": "9 N atoms in the cell, which is 10.9 per nm², or 3/4 for each (1×1) cell of the unreconstructed face", "series": "The coverage changes, through 1, 3, 4, 6, 9 and 12 in the cell.", "method": "Plane-wave PAW DFT in our DFT code, with a smooth cutoff centred on 570 eV, a shifted 4×4 mesh, a dipole correction, and Gaussian smearing of 0.2 eV, extrapolated to zero. Slabs and gases were relaxed in r²SCAN+rVV10. RPBE and rev-vdW-DF2 are single points on the r²SCAN+rVV10 structures and lattice, and of those only rev-vdW-DF2 has dispersion. The cell keeps the untreated lattice, so a modified layer can be strained. Energies have no zero-point, thermal or spin–orbit terms, and none is a barrier. Each slab's energy had a search for lower electronic states, spin-polarised ones included. Each gas is the lowest of a few shapes, in each functional's own lowest spin, which needn't be the measured ground state.", "starting_surface": "Al₆₀, over 82.7 Å². The slab was cut from the bulk crystal, with 5 atomic layers. The lowest 2 are held at the bulk's places.", "search": "Basin hopping with short anneals, on the learned potentials PET-MAD-XS and PET-MAD-S (1.6), which have no spin, tried 9,134 structures, with the added atoms on the surface, in its bonds and beneath it. From the lowest, 200 more were tried on another learned potential. The lowest structures with other added elements were also tried here, first on a learned potential. The surface's own atoms could move, but none was added or lost. A structure didn't count if a molecule had come off, if two like added atoms had bonded, if one lay among the held atoms, or if it stood over 6 Å above the starting top. DFT calculated 20 of them and relaxed 2, with PET-MAD-S choosing the optimiser's steps. DFT ranked them without spin, apart from the few that had a search for lower states. The lowest in this cell needn't be the real surface's form, nor one that it can reach.", "known_errors": "This kind's check against measurements passed for structures, and missed for energies and levels. In r²SCAN+rVV10, 25 bond lengths of adatoms on metals, Si and Ge were off by a mean 1.3% (0.03 Å), and the commonest site was right in all 30 layers, though for I on Ni(100) the lowest structure was a rebuilt one, and not the measured overlayer. It overbound H, O, Cl and I on metals by a mean 12% of the bond to the free atom (0.41 eV in 14 cases, against a mark of 8%), and by 28% in the four with a halogen. On those 14, rev-vdW-DF2 erred by 12% and RPBE by 5%. They take the lowest calculated coverage, which can be below the measured one. In r²SCAN+rVV10, eight changes of a work function, ionisation energy or electron affinity were off by a mean 38% (0.51 eV, against a mark of 25%), and 11 of 12 measured signs were right. The largest error was 87% (2.6 eV), for O on diamond, where the search found a rebuilt layer that the real surface needn't have. Against nine measured enthalpies of reactions among main-group gases, the bare electronic energies were off by a mean 2% (0.16 eV) in r²SCAN+rVV10, 8% in RPBE, 5% in rev-vdW-DF2 and 2% in HSE06. Against four of tungsten's fluorides, which also lack spin–orbit coupling, r²SCAN+rVV10 overbound by a mean 7% (0.9 eV). Removal energies haven't been checked against measurements, and aren't etch rates. They can jump by several eV between coverages, with how well the hole heals. Of about 1,600 whose remaining atoms another calculation also reached, a fifth were over 10% lower with the rest in its lowest known form. RPBE's removal energies can be far below the others'. In one test each on Si, TiN and HfO₂, relaxing the slabs in RPBE at its own volume raised them by 1, 5 and 19% (up to 0.65 eV), which closed under a fifth of that difference. A second search, twice as hard and from another seed, ended over 0.05 eV a cell above or below the first in 3 of 78 plain overlayers, and in 33 of 76 rebuilt layers. Those 33 differed by a median 3% of the mean reaction energy (0.04 eV), and four by over 10%. On the same structures and one k-point, VASP differed from our DFT code by a mean 0.7% in both 173 reaction energies (0.01 eV) and 100 removal energies (0.03 eV). Lower structures can still have been missed. A rebuilt layer's shift of levels depends on the structure that its search ended in, which all the methods share. In 76 such layers a second search moved it by a mean 22% (0.24 eV) in r²SCAN+rVV10, and by up to 2 eV, with a change of sign. It moved 78 plain overlayers' shifts by a mean 4%, and seven of those by 0.05 to 0.5 eV.", "lowest_structure_in_r²SCAN+rVV10": "Back bonds broken in the cell: 9. Added atoms that lie beneath a neighbour: 0. Atoms other than H, N, O, S and halogens that lie over 1.2 Å from the starting places that they best match: 3 Al (up to 1.5 Å).", "reaction_energies_eV (negative is downhill)": [{"reaction": "1/2 N₂(g) → N(surface)", "mean_from_the_starting_surface": {"r²SCAN+rVV10": -2.04, "RPBE": -1.3, "rev-vdW-DF2": -1.88}, "methods_on_its_sign": "they agree", "mean_from_6_to_9_in_the_cell": {"r²SCAN+rVV10": -2.55, "RPBE": -1.72, "rev-vdW-DF2": -2.35}}, {"reaction": "N(g) → N(surface)", "mean_from_the_starting_surface": {"r²SCAN+rVV10": -6.84, "RPBE": -6.36, "rev-vdW-DF2": -7.04}, "methods_on_its_sign": "they agree"}, {"reaction": "NH₃(g) → N(surface) + 3/2 H₂(g)", "mean_from_the_starting_surface": {"r²SCAN+rVV10": -1.05, "RPBE": -0.49, "rev-vdW-DF2": -1.04}, "methods_on_its_sign": "they agree"}], "taking_off_an_atom": {"about": "The energy to take one atom of the surface into the gas, alone or with ligands from within 5 Å. PET-MAD-S ranked up to 12 unlike atoms that have enough within that reach, mostly with only their own and the nearest others, and DFT relaxed what the easiest of those left behind. That had no further search, so each value is an upper bound on its reaction's energy in this cell. A lone atom was taken from a modified site. Bonds and moves are net changes, since a like atom can drop into the hole. Only these products were tried.", "from_this_surface": [{"leaves_as": "Al(g)", "its_unpaired_electrons_in_r²SCAN+rVV10": 1, "energy_eV": {"r²SCAN+rVV10": 4.83, "RPBE": 4.1, "rev-vdW-DF2": 4.17}, "methods_on_the_sign": "they agree", "bonds_cut": {"Al–Al": 6, "Al–N": 1}, "net_bonds_gained_by_the_rest": {"Al–N": 1}, "atoms_tried": 4, "largest_move_of_the_rest_Å": 1.23}], "from_the_starting_surface": [{"leaves_as": "Al(g)", "its_unpaired_electrons_in_r²SCAN+rVV10": 1, "energy_eV": {"r²SCAN+rVV10": 4.39, "RPBE": 3.73, "rev-vdW-DF2": 3.83}, "methods_on_the_sign": "they agree", "bonds_cut": {"Al–Al": 9}, "atoms_tried": 1, "largest_move_of_the_rest_Å": 0.04}]}, "the_modified_layer": {"about": "All in r²SCAN+rVV10, as means over each group. For the surface's own atoms, two numbers are the values before and after the modification. Bonds are judged by distance. A back bond joins two of the starting surface's atoms, other than H and terminal groups, and counts as broken once it's 25% longer or another atom has gone into it. ICOHP (more negative for a stronger covalent bond, and not a bond energy) and the bond order ICOBI come from our DFT code's own, still provisional projection, and compare only between bonds of the same elements. Bader's charges are left out where their basins are in doubt. Löwdin's depend on the projection, and show only trends.", "added_atoms": [{"atoms": "6 N, bonded to 3 Al", "height_over_those_Å": 0.49, "Bader_charge_e": -2.44, "Löwdin_charge_e": -1.03, "N–Al": {"length_Å": 1.795, "ICOHP_eV": -6.64, "ICOBI": 0.79}}, {"atoms": "3 N, bonded to 4 Al", "height_over_those_Å": 0.25, "Bader_charge_e": -2.58, "Löwdin_charge_e": -1.04, "N–Al": {"length_Å": 1.853, "range_Å": [1.8, 1.97], "ICOHP_eV": -5.52, "ICOBI": 0.59}}], "lowest_and_highest_added_atom_over_the_starting_top_Å": [-0.29, 1.47], "mean_distance_to_the_nearest_like_added_atom_Å": {"N": 3.02}, "the_surface's_atoms": [{"atoms": "6 Al, bonded to 1 N of the added atoms", "rise_Å": 0.09, "change_of_Löwdin_charge_e": 0.28, "back_bonds_an_atom": {"before": 10.5, "kept": 10.5}, "kept_back_bonds": {"to": "Al", "length_Å": [2.834, 2.867], "ICOHP_eV": [-1.79, -1.59], "ICOBI": [0.263, 0.212]}}, {"atoms": "3 Al, bonded to 2 N of the added atoms", "rise_Å": 0.05, "Bader_charge_e": [0.01, 1.66], "change_of_Löwdin_charge_e": 0.7, "back_bonds_an_atom": {"before": 9.0, "kept": 9.0}, "kept_back_bonds": {"to": "Al", "length_Å": [2.833, 2.942], "ICOHP_eV": [-1.97, -1.12], "ICOBI": [0.305, 0.136]}}, {"atoms": "6 Al, bonded to 3 N of the added atoms", "rise_Å": 0.77, "Bader_charge_e": [0.01, 2.44], "change_of_Löwdin_charge_e": 1.07, "back_bonds_an_atom": {"before": 9.0, "kept": 7.5, "broken": 1.5}, "kept_back_bonds": {"to": "Al", "length_Å": [2.828, 2.993], "ICOHP_eV": [-2.07, -0.65], "ICOBI": [0.32, 0.056]}}], "broken_back_bonds_in_the_cell": 9}, "levels_eV": {"work_function_before_and_after": {"r²SCAN+rVV10": [4.19, 3.96], "RPBE": [4.02, 3.79], "rev-vdW-DF2": [4.24, 4.14]}, "its_change": {"r²SCAN+rVV10": -0.23, "RPBE": -0.23, "rev-vdW-DF2": -0.1}}, "other_structures": {"others_that_r²SCAN+rVV10_relaxed_to_within_0.01_to_0.2_eV_a_cell": 1}, "structure": {"about": "Relaxed in r²SCAN+rVV10, in Cartesian Å, and without its 36 deepest atoms.", "cell": [[9.77, 0.0, 0.0], [-4.885, 8.461, 0.0], [0.0, 0.0, 29.0]], "added": ["N 3.37 2.95 12.76", "N -1.57 8.28 12.76", "N 0.63 1.43 12.76", "N 0.81 4.51 12.36", "N 5.95 1.26 12.36", "N 5.45 6.90 12.36", "N -1.51 2.78 11.01", "N 5.60 4.13 11.01", "N -1.66 5.76 11.01"], "others": ["Al 1.58 2.95 12.79", "Al 4.21 1.37 12.79", "Al -3.36 8.34 12.79", "Al 1.71 5.74 11.38", "Al 1.67 8.33 11.37", "Al 3.94 7.06 11.36", "Al -0.89 7.39 11.35", "Al 3.80 3.98 11.34", "Al -0.48 1.30 11.34", "Al 6.50 2.60 11.34", "Al -0.63 4.32 11.33", "Al 6.33 5.75 11.33", "Al -1.57 2.79 9.04", "Al 5.64 4.18 9.04", "Al -1.65 5.70 9.04", "Al 3.22 5.63 8.98", "Al 0.82 7.08 8.98", "Al 3.28 8.43 8.98", "Al 3.18 2.81 8.89", "Al 3.28 0.05 8.88", "Al 0.85 1.35 8.88", "Al 0.81 4.26 8.84", "Al 5.73 1.38 8.84", "Al 5.66 7.03 8.84"]}, "run_times": ["r²SCAN+rVV10 relaxation of the starting surface in our DFT code, with other functionals' single points (60 atoms): 284 s on 16 vCPUs (AMD EPYC).", "r²SCAN+rVV10 relaxations of a gas in our DFT code, with other functionals' single points, 5 runs (1 to 4 atoms): 29 to 1,029 s each on 8 vCPUs (AMD EPYC, Intel Xeon).", "relaxations with the treatment undone, on the learned potential PET-MAD-S (1.6): 17 s on 32 vCPUs (Intel Xeon).", "r²SCAN+rVV10 relaxations of the surfaces that products leave behind, in our DFT code, with other functionals' single points, 2 runs (59 to 68 atoms): 225 to 772 s each on 32 vCPUs (Intel Xeon).", "basin hopping on the learned potentials PET-MAD-XS and PET-MAD-S (1.6), 2 runs (69 atoms): 1,045 to 1,085 s each on 16 vCPUs (AMD EPYC, Intel Xeon).", "random changes to structures, with no calculation: 6 s on 4 vCPUs (AMD EPYC).", "relaxations with a learned potential, and not DFT, 2 runs (69 atoms): 1 to 27 s each on one shared H100.", "r²SCAN+rVV10 relaxations of a coverage's candidates in our DFT code, with other functionals' single points (69 atoms): 535 s on 32 vCPUs (AMD EPYC)."]}